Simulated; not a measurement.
{"formula": "BaTe3", "space_group": "P-42_1m", "property": "point defect", "of": {"defect": "Ba vacancy"}, "method": {"name": "r²SCAN+rVV10 supercell at one k-point, searched from several starting structures in PBEsol, corrected for its size, and set against HSE06's band edges", "program": "VASP 6.6.1, with our DFT code for the band edges and the permittivity, and pydefect 0.10.1 for the correction", "known_error": "This sort of defect wasn't checked systematically, but donors' levels deeper than 0.1 eV were 0.4 eV from measured ones on average, and anion vacancies' 0.6 eV; formation energies were 0.5 eV off for Schottky and Frenkel pairs, nearly all in halides, and a like calculation of neutral oxygen vacancies was 0.8 eV off."}, "notes": ["Charges from +2 to −2 were calculated, in a supercell of 48 atoms whose images lie 11.3 Å apart. There, at one mean-value k-point, away from Γ, VASP relaxed eleven defect structures with PBEsol, and then, with r²SCAN+rVV10, the best at each charge that the defect held. A relaxation stops, often at its first step in the second functional, once it is predicted to gain under 4 meV more in the first or 8 meV in the second, and that gain is counted. One that runs out of steps may have up to 50 meV left. The size correction (after Kumagai and Oba) uses a static permittivity of 20 to 25 by axis.", "Two or more of the vacancy's holes can bond the anions around it in many ways, and the search began from few of those. In our tests on cations' vacancies a wider one lowered some states by over 1 eV, and changed the stable charges of 25 of 38, mostly by adding a positive one low in the gap. So at the charges that hold that many holes the energy may be too high, and a stable charge or a level may be missing or wrong. Whether a charge more positive than −1 is stable isn't known, since that turns on an energy that this method can't give.", "The remaining notes are on the crystal's structure and ground state.", "Without spin–orbit coupling, a narrow gap in r²SCAN+rVV10 of a compound of Sb, Te, Hg or Tl can be too wide as well as too narrow."], "caution": "Some of these results are doubtful; see the notes after them.", "structure": {"cell": {"a": 7.967, "c": 4.415}, "sites": [["Ba", "2a", 0, 0, 0], ["Te", "2c", 0, 0.5, 0.1175], ["Te", "4e", 0.2001, 0.7001, 0.4961]], "relaxed_in": "r²SCAN+rVV10", "starting_structure": "a calculated one from the Materials Project"}, "values": {"host_band_gap_eV": 1.5, "stable_charges": null, "transition_levels": [{"charges": "-1/-2", "above_valence_band_eV": null, "below_conduction_band_eV": null}], "formation_energy_with_fermi_level_at_valence_band_top_eV": {"-1": null, "-2": 2.37}, "formation_energy_with_fermi_level_in_mid_gap_eV": 0.87, "growth_for_these_energies": {"favours_the_defect": "most", "chemical_potentials_from_elements_at_0_K_eV": {"Ba": -4.34}, "in_equilibrium_with": ["elemental Te"]}, "opposite_growth": {"chemical_potentials_from_elements_at_0_K_eV": {"Ba": -4.21}, "in_equilibrium_with": ["solid BaTe₂ from the Materials Project"], "adds_to_formation_energy_eV": 0.13}}, "ground_state": {"method": "r²SCAN+rVV10", "program": "our DFT code", "energy_above_hull_meV_per_atom": 0, "magnetic_order": "none"}, "notes_on_the_results": {"notes": ["Aligned by the mean electrostatic potential, HSE06's valence-band top lies 0.26 eV below r²SCAN+rVV10's, and its conduction-band bottom 0.19 eV above r²SCAN+rVV10's, whose gap is 1.05 eV with the supercell's settings. These values leave out spin–orbit coupling, which narrows the ground state's gap by 0.10 eV. Unless it is said below, a deep level stays put while those edges move, so its depth changes by that edge's shift.", "The level (−1/−2) isn't settled: at a charge of −1, its hole might trap itself in so polar a crystal, and no distortion that would trap it was calculated. At a charge of 0 the hole has a wide orbital made of the band's own states, so that hole's energy is counted from the valence-band top, and moves with it from r²SCAN to HSE06.", "At a charge of 0, its 12 nearest Te (at first 3.61 to 4.02 Å away) move by under 0.05 Å on average. At a charge of −2, its 12 nearest Te (at first 3.61 to 4.02 Å away) move by under 0.05 Å on average.", "These further numbers aren't settled. A state at a charge of −1 isn't counted, since a carrier might trap itself more deeply. If it is counted, then by r²SCAN+rVV10's own states, at +1, 0, −1 and −2, (0/−1) lies 0.08 eV above the valence-band top, and (−1/−2) lies 0.20 eV above the valence-band top. A carrier in a wide orbital is counted from its band edge there, and moves with it from r²SCAN to HSE06. The energy of so spread a hole depends on the cell. At its one k-point, the perfect crystal's highest filled level lies 0.08 eV below the valence-band top.", "These numbers aren't settled, and are only for information. The charges that came out stable are 0 and −2. With the Fermi level at the valence-band top, the formation energy came out at 2.10 eV at a charge of +1, 2.09 eV at 0 and 2.25 eV or less at −1. A bound isn't a run's energy, but that of the next charge with a weakly bound carrier added. Counted from the valence-band top, the runs put the level (0/−2) at 0.14 eV.", "With the Fermi level less than 0.31 eV below the conduction-band bottom its energy is below zero, so it would form until it had pushed the Fermi level back."]}, "run_times": {"this_property": ["Our DFT code, r²SCAN single point, 2 runs (8 atoms): 7 s (45 k-points) and 15 s (160 k-points) on 4 vCPUs (AMD EPYC).", "Our DFT code, r²SCAN single point with band energies, 5 runs (8 atoms): from 9 s (45 k-points, bands at 13 k-points) to 17 s (45 k-points, bands at 41 k-points) on 4 vCPUs, summing to 69 s.", "Our DFT code, HSE06 single point with band energies (8 atoms, 54 k-points, bands at 6 k-points): 2.2 min on 16 vCPUs (AMD EPYC).", "Our DFT code, r²SCAN DFPT Γ-point phonons, permittivity and Born charges with their ground state (8 atoms, 80 k-points, further k-points of its own for the field's response): 3.0 min on 4 vCPUs (Intel Xeon 6975P-C).", "pydefect, finite-size charge corrections, 13 runs: 2 to 3 s each on 4 vCPUs, summing to 27 s.", "Its runs, timed or not, include those on the perfect crystal, and any on an element, but not those behind its hull of competing phases."]}}